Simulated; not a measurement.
{"formula": "Cu2Al2TeSe3", "space_group": "C2", "property": "point defect", "of": {"defect": "Si on Al's site"}, "method": {"name": "r²SCAN supercell at one k-point, searched from several starting structures in PBEsol, corrected for its size, and set against HSE06's band edges", "program": "VASP 6.6.1, with our DFT code for the band edges and the permittivity, and pydefect 0.10.1 for the correction", "known_error": "Twenty donors' levels were 0.15 eV from measured ones on average, but the seven deeper than 0.1 eV were 0.4 off and the worst 1.4; formation energies were 0.5 eV off for Schottky and Frenkel pairs, nearly all in halides, and a like calculation of neutral oxygen vacancies was 0.8 eV off."}, "notes": ["Charges from +1 to −1 were calculated, in a supercell of 48 atoms whose images lie 10.7 Å apart. There, at one mean-value k-point, away from Γ, VASP relaxed twelve defect structures with PBEsol, and then, with r²SCAN, the best at each charge that the defect held. A relaxation stops, often at its first step in the second functional, once it is predicted to gain under 4 meV more in the first or 8 meV in the second, and that gain is counted. One that runs out of steps may have up to 50 meV left. The size correction (after Kumagai and Oba) uses a static permittivity of 9.1 to 9.6 by axis.", "The remaining notes are on the crystal's structure and ground state.", "r²SCAN puts Cu's and Ag's filled d levels too high, so such a compound's gap is typically 0.6 to 1.1 eV too narrow, and can close."], "caution": "Some of these results are doubtful; see the notes after them.", "structure": {"cell": {"a": 12.59, "b": 5.707, "c": 5.71, "beta": 116.33}, "sites": [["Cu", "4c", 0.1308, 0, 0.8678], ["Al", "4c", 0.1294, 0.5241, 0.3908], ["Te", "2a", 0, 0.2559, 0], ["Se", "2b", 0, 0.7636, 0.5], ["Se", "4c", 0.25, 0.2647, 0.746]], "relaxed_in": "r²SCAN", "starting_structure": "a calculated one from the Open Quantum Materials Database"}, "values": {"host_band_gap_eV": 2.09, "stable_charges": [1, 0, -1], "transition_levels": [{"charges": "+1/0", "above_valence_band_eV": 1.57, "below_conduction_band_eV": 0.51}, {"charges": "0/-1", "above_valence_band_eV": 1.65, "below_conduction_band_eV": 0.44}], "formation_energy_with_fermi_level_at_valence_band_top_eV": {"+1": 0.06, "0": 1.63, "-1": 3.28}, "formation_energy_with_fermi_level_in_mid_gap_eV": 1.1, "growth_for_these_energies": {"favours_the_defect": "most", "chemical_potentials_from_elements_at_0_K_eV": {"Si": -0.14, "Al": -1.26}, "in_equilibrium_with": ["the phases into which the crystal would decompose, in its place", "solid CuAlSe₂ from the Materials Project", "solid CuAlTe₂ from the Materials Project", "solid Cu₄Si from our own calculations", "solid Al₂TeSe₂ (structure by analogy)", "solid Cu₃SiTe₄ from Alexandria"]}, "unpaired_electrons": {"+1": 0, "0": 1, "-1": 0}, "capture_of_a_carrier": {"charge_before": 0, "captures": "hole", "zero_phonon_line_eV": 1.57, "relaxation_energy_eV": 0.43, "mean_phonon_energy_meV": 21, "huang_rhys_factor": 21.0, "classical_barrier_to_nonradiative_capture_eV": 0.75, "emission_peak_if_radiative_eV": 1.14, "emission_width_at_300_K_eV": 0.36}}, "ground_state": {"method": "r²SCAN", "program": "our DFT code", "energy_above_hull_meV_per_atom": 16, "magnetic_order": "none"}, "notes_on_the_results": {"notes": ["Aligned by the mean electrostatic potential, HSE06's valence-band top lies 0.64 eV below r²SCAN's, and its conduction-band bottom 0.06 eV above r²SCAN's, whose gap is 1.38 eV with the supercell's settings. These values leave out spin–orbit coupling, which narrows the ground state's gap by 0.04 eV. Unless it is said below, a deep level stays put while those edges move, so its depth changes by that edge's shift.", "At a charge of +1, it has 3 Se at 2.35 Å and 1 Te at 2.53 Å, where Al had 3 Se at 2.42 Å and 1 Te at 2.60 Å. At a charge of 0, with one unpaired electron and 72% of the atoms' spin on one Si and three Se, it has 3 Se at 2.45 to 2.49 Å and 1 Te at 2.62 Å, where Al had 3 Se at 2.42 Å and 1 Te at 2.60 Å. At a charge of −1, it has 3 Se at 2.49 to 2.55 Å and 2 Cu at 2.52 to 2.77 Å, where Al had 3 Se at 2.42 Å and 1 Te at 2.60 Å (of which 1 Te is now 3.89 Å away), and lies 1.5 Å off the site.", "These energies put the crystal 16 meV per atom above its competing phases of other formulas, which is within the functional's error, so it is taken as level with them, which narrows the chemical potentials' range or fixes them.", "At a charge of 0 the defect can capture a hole from the valence-band top, which frees 1.57 eV. The atoms then move, by 4.3 amu^½ Å in mass-weighted distance, and give 0.43 eV to phonons, so the emission peaks at 1.14 eV. Of that relaxation, 0.03 eV is the correction for the cell's size, mostly for the ions' polarisation beyond it. The motion and its forces are only those within the cell. By the forces that set off that motion, the phonons' mean energy is 21 meV, and so the Huang–Rhys factor is 21. That makes the band 0.22 eV wide at half its height in the cold, and 0.36 eV at 300 K. The two states' parabolas cross 0.75 eV up, which is the classical barrier to capture without light. Any error in HSE06's gap passes into these energies. Stiff modes rule the phonons' mean energy, so the Huang–Rhys factor is a lower bound. In our tests in GaN, this method's emission peaks were 0.15 to 0.9 eV too low.", "These further numbers aren't settled. At a charge of 0 the search for a trapped electron found one that is bound by 0.69 eV, but only 21% of it lies on its leading atom. The distortion that traps the electron costs 0.43 eV, so that its light would peak at 0.97 eV.", "The charge 0 is stable by only 0.04 eV, which is within this method's error, so it may not be stable at all. Only the nearest neighbours are listed, so longer bonds may be left out."]}, "run_times": {"this_property": ["Our DFT code, r²SCAN single point (8 atoms, 48 k-points): 7 s on 4 vCPUs (Intel Xeon 6975P-C).", "Our DFT code, HSE06 single point with band energies (8 atoms, 75 k-points, bands at 2 k-points): 97 s on 16 vCPUs (AMD EPYC).", "Our DFT code, r²SCAN single point with band energies (8 atoms, 5×5×5 k-mesh, bands at 4 k-points): 20 s on 4 vCPUs (AMD EPYC).", "Our DFT code, r²SCAN DFPT Γ-point phonons, permittivity and Born charges with their ground state (8 atoms, 128 k-points, further k-points of its own for the field's response): 79 s on 16 vCPUs (AMD EPYC).", "pydefect, finite-size charge corrections, 18 runs: 2 to 3 s each on 4 vCPUs (AMD EPYC), summing to 43 s.", "Its runs, timed or not, include those on the perfect crystal, and any on an element, but not those behind its hull of competing phases."]}}